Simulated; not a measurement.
{"formula": "CaZn11Al", "space_group": "C2/m", "property": "orbital make-up of the electronic states", "method": {"name": "r²SCAN, with Löwdin's projections of the states", "program": "our DFT code", "known_error": "In our tests on 61 crystals, our DFT code and VASP agreed within 0.05 eV on a centre and 1 point on a share nine times in ten, but another choice of orbitals often changes a share by 10 to 60% of itself, and typically moves a centre by 0.1 eV, or by 0.3 for an early metal's d and 0.7 for a metal's p."}, "notes": ["Our DFT code projects the states on free atoms' orbitals, made orthogonal by Löwdin's method, and our own script averages over energy, so counts and shares are approximate.", "A shell's centre is the mean energy of the middle 80% of its filled states, over all its element's atoms, and its marks are the means around their 10% and 90% points. Its count includes its share of the bonds, so a formally empty shell has one too.", "In our tests against measurement (in arXiv:1505.05245 and arXiv:2007.11150), r²SCAN put the d states of Zn and Cd 1.6 to 3.2 eV too high.", "Energies are from the Fermi level, and states are counted down to −17 eV. A shell may have gaps between its marks, so its centre is a mean and needn't be a level. Weight in a distant band can pull a mark far out, and the centre too.", "Densities of states are of both spins, and are converged to about 5%, except beside narrow peaks and in dips. Those at the Fermi level are averaged over about 0.1 eV, so beside a steep edge they take in its tail.", "The empty d shell of Ca is projected on for the shares, and not for the counts.", "The d shell of Ca is wide enough to take in part of the neighbours' states, so its weight at the Fermi level can be too high."], "caution": "Some of these results are doubtful; see the notes after them.", "values": {"filled_shells": {"Zn 3d": {"electrons_per_atom": 10.0, "centre_eV": -7.82, "lower_mark_eV": -8.5, "upper_mark_eV": -7.3}, "Al 3p": {"electrons_per_atom": 3.6, "centre_eV": -4.0, "lower_mark_eV": -8.3, "upper_mark_eV": -0.9}}, "states_at_the_fermi_level_per_eV_per_atom": 0.21, "mean_states_per_eV_per_atom_in_ranges_from_the_fermi_level": {"−1.5 to 0 eV": 0.3, "−0.3 to 0 eV": 0.23, "0 to 0.3 eV": 0.19, "0 to 1.5 eV": 0.23}, "shares_at_the_fermi_level_percent": {"Ca 3d": 16, "Al 3p": 9, "Zn 3d": 2, "the rest": 73}, "states_at_the_fermi_level_per_eV_per_atom_of_its_element": {"Ca 3d": 0.43, "Zn 3d": 0.006, "Al 3p": 0.24}}, "structure": {"cell": {"a": 5.191, "b": 12.452, "c": 6.765, "beta": 112.7}, "sites": [["Ca", "2a", 0, 0, 0], ["Zn", "2c", 0, 0, 0.5], ["Zn", "4e", 0.25, 0.25, 0], ["Zn", "8j", 0.1124, 0.3882, 0.2199], ["Zn", "8j", 0.1764, 0.1779, 0.3541], ["Al", "2d", 0, 0.5, 0.5]], "relaxed_in": "r²SCAN", "starting_structure": "a calculated one from the Alexandria database"}, "ground_state": {"method": "r²SCAN", "program": "our DFT code", "energy_above_hull_meV_per_atom": 45, "magnetic_order": "none"}, "notes_on_the_results": {"notes": ["Within 1.5 eV of the Fermi level the density of states, per eV and atom and averaged over about 0.1 eV, is highest (0.38) at −0.55 eV. Within 1.5 eV of the Fermi level it is lowest (0.19) at +0.10 eV.", "The rest of the states lies in shells that aren't named, such as most elements' outer s, or in no orbital, as between the atoms. At the Fermi level it is so large that the named shells are a poor description. Most metals' empty p shells aren't projected on, so their neighbours' counts and shares take in part of that weight."]}, "run_times": {"this_property": ["Our DFT code, r²SCAN single point with density of states, 2 runs (13 atoms, 384 k-points, 2,475-point k-mesh for the density of states): 69 to 72 s each on 16 vCPUs (AMD EPYC).", "Of these, the runs added for the analysis of the shells (methods run: r²SCAN) used 18 vCPU-minutes.", "Of these, the runs added for the analysis of the Fermi level (methods run: r²SCAN) used 19 vCPU-minutes.", "A calculation may also rest on runs that weren't added for it."]}}